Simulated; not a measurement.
{"formula": "LaGa3", "space_group": "C2/m", "property": "electric field gradients and quadrupole couplings", "method": {"name": "r²SCAN", "program": "dft", "known_error": "In our tests on 74 crystals, 83 quadrupole couplings of various elements lay typically 10% from the measured ones, and within 25% four times in five, though small ones can be far off."}, "notes": ["The gradients are for atoms at rest. Vzz is the tensor's principal value of largest size. A coupling is the size of eQVzz/h, for the isotope's tabulated quadrupole moment Q (Stone, IAEA, INDC(NDS)-0833, 2021). A site's number counts its element's sites in the structure's order."], "caution": "Some of these results are doubtful; see the notes after them.", "values": {"sites": {"La": {"Vzz_1e21_V_per_m2": 3.08, "asymmetry": 0.8, "isotope": "139La", "quadrupole_coupling_size_MHz": 15.4, "highest_NQR_line_MHz": 3.06}, "Ga1": {"Vzz_1e21_V_per_m2": -2.8, "asymmetry": 0.04, "Vzz_axis": "at 22° to its shortest bond (to Ga)", "isotope": "69Ga", "quadrupole_coupling_size_MHz": 11.6, "highest_NQR_line_MHz": 5.78}, "Ga2": {"Vzz_1e21_V_per_m2": -3.64, "asymmetry": 0.22, "Vzz_axis": "along a", "isotope": "69Ga", "quadrupole_coupling_size_MHz": 15.0, "highest_NQR_line_MHz": 7.58}, "Ga3": {"Vzz_1e21_V_per_m2": -3.01, "asymmetry": 0.63, "Vzz_axis": "at 77° to its shortest bond (to Ga)", "isotope": "69Ga", "quadrupole_coupling_size_MHz": 12.4, "highest_NQR_line_MHz": 6.61}}}, "structure": {"cell": {"a": 11.51, "b": 4.279, "c": 7.29, "beta": 106.34}, "sites": [["La", "4i", 0.1083, 0, 0.2907], ["Ga", "4i", 0.1854, 0, 0.8044], ["Ga", "4i", 0.3941, 0, 0.3977], ["Ga", "4i", 0.3991, 0, 0.042]], "relaxed_in": "r²SCAN", "starting_structure": "a guess, made by putting other elements into another crystal's structure, and relaxing or resizing it with learned potentials"}, "ground_state": {"method": "r²SCAN", "program": "dft", "energy_above_hull_meV_per_atom": 0, "magnetic_order": "none"}, "notes_on_the_results": {"notes": ["By Löwdin's projections, Ga1's p orbital along the axis of Vzz holds 0.74 electrons, and the two across it 0.68 each on average; Ga2's p orbital along the axis of Vzz holds 0.82 electrons, and the two across it 0.72 each on average; Ga3's p orbital along the axis of Vzz holds 0.76 electrons, and the two across it 0.71 each on average. These counts move charge from anions to cations, so they compare only between sites with like neighbours, and to about 0.03 electron. In our tests an imbalance of under 0.2 electron followed the gradient poorly.", "At La, a coarser mesh of k-points may change the gradient by up to a quarter, or by 0.04 × 10²¹ V/m² where it is small.", "Where the asymmetry is near 1, Vzz's sign and axis say little."]}, "run_times": {"this_property": ["r²SCAN single point with electric field gradients, 2 runs (8 atoms): 18 s (1,280 k-points) and 37 s (2,400 k-points) on 16 vCPUs (AMD EPYC).", "r²SCAN single point (8 atoms, 576 k-points): 13 s on 16 vCPUs (AMD EPYC).", "Together these used 18 vCPU-minutes."]}}